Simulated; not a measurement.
{"formula": "BaMgAsF", "space_group": "P4/nmm", "property": "point defect", "of": {"defect": "As on F's site"}, "method": {"name": "HSE06 supercell at one k-point, with the atoms held where r²SCAN left them after a search in PBEsol, and corrected for its size", "program": "VASP 6.6.1, with our DFT code for the band gap and the permittivities, and pydefect 0.10.1 for the correction"}, "notes": ["Charges from +4 to −2 were calculated, in a supercell of 48 atoms whose images lie 9.8 Å apart. There, at one mean-value k-point, away from Γ, VASP relaxed 28 defect structures with PBEsol, and then, with r²SCAN, the best at each charge that the defect held. A relaxation stops, often at its first step in the second functional, once it is predicted to gain under 4 meV more in the first or 8 meV in the second, and that gain is counted. One that runs out of steps may have up to 50 meV left. The size correction (after Kumagai and Oba) uses a static permittivity of 13.1 to 13.7 by axis.", "VASP then ran HSE06 on six of the defect's structures and on the perfect cell, with the atoms held. Those are the states that were stable in r²SCAN or might become so, and the hybrid hasn't tested any other charge. The valence-band top is the perfect cell's highest level, moved by r²SCAN's step from its k-point to the true top, and the gap of 2.2 eV is HSE06's by our DFT code.", "The remaining notes are on the crystal's structure and ground state.", "The gap in r²SCAN is typically 20 to 30% too narrow, by our tests."], "caution": "Some of these results are doubtful; see the notes after them.", "values": {"host_band_gap_eV": 2.2, "stable_charges": [2, 1, 0, -2], "transition_levels": [{"charges": "+2/+1", "above_valence_band_eV": 0.56, "below_conduction_band_eV": 1.64}, {"charges": "+1/0", "above_valence_band_eV": 0.78, "below_conduction_band_eV": 1.42}, {"charges": "0/-2", "above_valence_band_eV": 2.07, "below_conduction_band_eV": 0.13}]}, "structure": {"origin_choice": 2, "cell": {"a": 4.397, "c": 9.608}, "sites": [["Ba", "2c", 0.25, 0.25, 0.346], ["Mg", "2a", 0.75, 0.25, 0], ["As", "2c", 0.25, 0.25, 0.8401], ["F", "2b", 0.75, 0.25, 0.5]], "relaxed_in": "r²SCAN", "starting_structure": "a calculated one, made by putting other elements into a structure from the Materials Project or the Crystallography Open Database and relaxing it with the learned potential PET-OMat"}, "ground_state": {"method": "r²SCAN", "program": "our DFT code", "energy_above_hull_meV_per_atom": 0, "magnetic_order": "none"}, "notes_on_the_results": {"notes": ["As the Fermi level rises through the gap, the defect's charge goes from +2 to +1, then 0, then −2. (+2/+1) lies 0.56 eV above the valence-band top and 1.64 eV below the conduction-band bottom. (+1/0) lies 0.78 eV above the valence-band top and 1.42 eV below the conduction-band bottom. (0/−2) lies 2.07 eV above the valence-band top and 0.13 eV below the conduction-band bottom. It takes more than one electron at once (negative U), and there the charge −1 lies 0.12 eV higher.", "Counting from the valence-band top, the study from r²SCAN's energies, in the same gap, has (+2/+1) at 0.43 eV; (+1/0) at 0.83 eV; (0/−2) at 2.01 eV.", "At a charge of −2, it has 4 Ba at 2.86 Å and 4 F at 3.32 to 3.37 Å, where F had 4 Ba at 2.65 Å and 4 F at 3.11 Å. At a charge of 0, it has 1 As at 2.35 Å and 2 F at 2.91 to 3.12 Å, where F had 4 Ba at 2.65 Å and 4 F at 3.11 Å (of which 4 Ba are now 3.04 to 5.10 Å away and 2 F are now 4.71 to 4.83 Å away), and lies 2.4 Å off the site. At a charge of +1, with one unpaired electron and 59% of the atoms' spin on one As, it has 1 As at 2.31 Å and 2 F at 2.84 to 2.89 Å, where F had 4 Ba at 2.65 Å and 4 F at 3.11 Å (of which 4 Ba are now 3.11 to 5.12 Å away and 2 F are now 4.76 to 4.81 Å away), and lies 2.4 Å off the site. At a charge of +2, it has 2 As at 2.48 Å and 2 Ba at 2.97 Å, where F had 4 Ba at 2.65 Å and 4 F at 3.11 Å (of which 2 Ba are now 3.95 Å away and 4 F are now 3.61 to 3.66 Å away), and lies 1.9 Å off the site, and 2 Ba atoms have moved 0.8 Å away from the defect's site.", "That near the conduction-band bottom, and at so high a charge, (0/−2) may not lie in the gap at all, given the error of the correction for the cell's size.", "At a charge of 0 and +1 it has moved so far that it is really an interstitial beside a vacancy. Only the nearest neighbours are listed, so longer bonds may be left out.", "The charge +1 is stable by only 0.11 eV, which is within this method's error, so it may not be stable at all."], "on_the_method": {"known_error": "This sort of defect wasn't checked systematically, but donors' levels deeper than 0.1 eV were 0.3 eV from measured ones on average, and anion vacancies' 0.5 eV."}}, "run_times": {"this_property": ["Our DFT code, r²SCAN single point (8 atoms, 64 k-points): 8 s on 4 vCPUs (AMD EPYC).", "Our DFT code, HSE06 single point (8 atoms, 64 k-points): 23 s on 16 vCPUs (AMD EPYC).", "Our DFT code, r²SCAN single point with band energies (8 atoms, 147 k-points, bands at 4 k-points): 8 s on 4 vCPUs (AMD EPYC).", "Our DFT code, r²SCAN DFPT Γ-point phonons, permittivity and Born charges with their ground state (8 atoms, 72 k-points, further k-points of its own for the field's response): 32 s on 16 vCPUs (AMD EPYC).", "pydefect, finite-size charge corrections, 33 runs: 2 to 4 s each on 4 vCPUs, summing to 1.7 min.", "Its runs, timed or not, include those on the perfect crystal, and the semilocal search for the defect's structures."]}}